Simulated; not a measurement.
{"fragment": "NH3", "formula": "H3N", "covered_by": "Al(CH3)*, 6 in the cell, or 6.6 a nm²", "face": "CoAl(110)", "about": "Part of a network of reactions for the thermal atomic layer deposition of CoAl on itself. The slab was cut from the crystal at rev-vdW-DF2's lattice (a = 2.839 Å), and is 6.2 Å thick, with its lowest 50% of atoms held and Al and Co outermost. It's the face that NiAl and RhAl have lowest in rev-vdW-DF2, and its surface energy is 5% above that of CoAl's own lowest, (210), at the middle of the film's range of chemical potentials. In rev-vdW-DF2's tests of this slab with Cl, CO and an adatom, a finer k-mesh than the energies' moved an energy of adsorption by up to 0.02 eV (0.8%), a wider cell (where the site was the same) by 0.006 eV (0.3%), and more held layers by 0.04 eV (1.9%), where the percentages are of those energies' mean size. The clean slab has no moment in rev-vdW-DF2, but r²SCAN+rVV10 has a magnetic state that is 41 meV an atom lower, which isn't used.", "method": "Plane-wave PAW DFT in our DFT code. rev-vdW-DF2 made the structures and vibrations, from starts that learned potentials proposed, and r²SCAN+rVV10, optB88-vdW and RPBE are single points on those structures. optB88-vdW is close kin to rev-vdW-DF2, so their agreement shows little. RPBE has no dispersion, so it binds large fragments too weakly, to the slab and to each other. A star marks what is adsorbed. Energies are electronic, with no zero-point energy unless they say so. PET-MAD ran with D3 dispersion. The slab is Al32Co32, with its lowest 32 atoms held, in a cell of 0.91 nm² by 25 Å, with a dipole correction. Its k-mesh is 2×2 shifted for structures and 3×3 shifted for energies, which are extrapolated from a Gaussian smearing of 0.2 eV. Each energy had a search for lower electronic states. rev-vdW-DF2's also tested for a magnet, and the other methods have spin only where it found one. In a bond or a structure the slab's atoms are marked (s) and the layer's (l), and z is from the slab's highest atom under the layer alone. Atoms count as bonded within 1.22 times the sum of their covalent radii plus 0.1 Å, and hollows of different stacking aren't told apart. Wavenumbers are with the slab held still, so by the reduced mass the stretch of a bond to one of its atoms is too low, by up to about half where that atom is much the lighter. The layer is held still too, so the stretch of a heavy atom's bond to one of its light atoms can be several times too low. The layer's copies are spectators, and whatever the equation names is added to them. Every structure has that same count, which stay whole on the slab but are arranged anew, and its energy is taken against the layer alone, as its own search arranged it, which needn't be the lowest way. What is added can squeeze the spectators into the rest of a small cell, which can cost more than on a wide face at this coverage. Only a metal atom that is added, bare or in a complex, may bond to spectators, and not if one of its ligands is their like. Any other bond to one counts as another species, and so as another step. Whether such a layer would form, or last at a process's temperature, isn't tested here.", "the_layer_alone_in_rev-vdW-DF2": {"copies_by_their_bonds": {"Al to 2 Al and 2 Co": 6}, "contacts_of_bonding_length_between_copies": {"Al–Al": 4}}, "known_errors": ["Against 9 binding energies of H, O and small molecules on Ru, Rh and Ir, derived from measurements, the mean absolute error was 0.33 eV (29% of the mean size) in rev-vdW-DF2, 0.49 (43%) in r²SCAN+rVV10, 0.33 (29%) in optB88-vdW and 0.29 (25%) in RPBE. In rev-vdW-DF2, all of them were too strong. RPBE's error is mostly that of NH₃ and two alkanes, which it binds too weakly or not at all. In rev-vdW-DF2, 7 differences between them of over 0.2 eV (0.61 on average) were 25% off, and 100% had the right sign. So rev-vdW-DF2 missed our pass mark (0.2 eV and 25%, with differences under 50% off and 85% right in sign). Trends between faces are barely tested. No measured case had a halogen, a precursor or a large ligand, or was on Mo or a compound.", "That check is of clean faces. Among spectators only two values were checked, water's binding among O on Ru and CO's barrier to burning among O on Rh (with 0.44 of a layer, against the measured 0.5), and the mean absolute error was 0.18 eV (20% of the mean size) in rev-vdW-DF2, 0.33 (37%) in r²SCAN+rVV10, 0.18 (21%) in optB88-vdW and 0.27 (30%) in RPBE. These are too few for a pass.", "A lower arrangement may exist. A fragment that is no step's reactant has seldom had such a start.", "Of 161 random states and tops on covered faces, a search twice as long from another seed found one lower by over 0.1 eV for 29 (18%), by 1.12 eV at most, and only a higher one for 25. It found one for 1 of the 2 that had none.", "In 14 random cases with no spin in the narrower cells, VASP's r²SCAN+rVV10 gave the saddles' heights over their two ends within 0.008 eV of this program's on average (1.0% of their mean size), and 0.04 eV at worst."], "search": "The learned potential PET-MAD relaxed 72 starts, and then 32 changes to the lowest. Some were set aside, as it bonded to a spectator (8 starts). Another learned potential relaxed the lowest again. DFT relaxed 3 of the proposed structures.", "reaction": "NH3(g) → NH3*", "its_energy_eV": {"covered": {"rev-vdW-DF2": -0.36, "r²SCAN+rVV10": -0.46, "optB88-vdW": -0.41, "RPBE": 0.34, "range": "0.80 eV, 204% of their mean size (0.10 eV without RPBE)", "signs": "differ, but only by RPBE's"}, "clean": {"rev-vdW-DF2": -0.95, "r²SCAN+rVV10": -1.13, "optB88-vdW": -0.92, "RPBE": -0.49}}, "rise_from_the_clean_face_eV": {"rev-vdW-DF2": 0.58, "r²SCAN+rVV10": 0.67, "optB88-vdW": 0.51, "RPBE": 0.84, "range": "0.33 eV, 51% of their mean size (0.16 eV without RPBE)", "signs": "agree"}, "in_rev-vdW-DF2": {"bonded": "N to 1 Al", "bonded_on_the_clean_face": "N to 1 Co", "bonds_to_the_slab_Å": {"N1–Al(s)": [2.12]}, "own_bonds_Å": {"N1–H2": 1.02, "N1–H3": 1.03, "N1–H4": 1.03}, "bader_charge_e": -0.07, "bader_charges_e": {"N1": -1.21, "H2": 0.38, "H3": 0.38, "H4": 0.38}, "work_function_eV": {"the_layer_alone": 4.23, "with_it": 3.83}, "wavenumbers_cm-1": "128 184 214 277 544 564 1214 1567 1589 3310 3401 3428", "to_the_nearest_spectators_Å": ["H3–Al(l) 2.77", "H4–Al(l) 2.78", "N1–Al(l) 3.43"], "structure_Å": "N1 0.00 0.00 2.57; H2 0.77 -0.59 2.90; H3 -0.87 -0.37 2.98; H4 0.13 0.93 2.98; Al(s) -0.05 0.04 0.45; Al(l) -3.28 -0.92 1.75; Al(l) -0.23 3.39 1.75; Al(l) 3.18 0.98 1.75"}, "run_times": ["a search for a fragment's layers with the learned potential PET-MAD (119 atoms): 3,109 s on 16 vCPUs (AMD EPYC).", "anneals by molecular dynamics, and relaxations with a learned potential, and not DFT (94 atoms): 116 s on one shared H100.", "relaxations with a learned potential, and not DFT, 2 runs (94 to 98 atoms): 1 s each on one shared H100.", "rev-vdW-DF2 relaxation of a slab in our DFT code, 8 runs (94 to 98 atoms): 55 to 196 s each on 16 vCPUs (AMD EPYC, Intel Xeon).", "rev-vdW-DF2 single point on a slab in our DFT code, with a search for lower electronic states, 3 runs (94 to 98 atoms): 27 to 1,017 s each on 16 vCPUs (AMD EPYC, Intel Xeon).", "a search for a fragment's poses with the learned potential PET-MAD (68 atoms): 87 s on 16 vCPUs (AMD EPYC).", "a search for a fragment's poses among spectators with the learned potential PET-MAD (98 atoms): 443 s on 16 vCPUs (AMD EPYC).", "r²SCAN+rVV10 single point on a slab in our DFT code, with a search for lower electronic states, 2 runs (94 to 98 atoms): 108 to 250 s each on 16 vCPUs (AMD EPYC, Intel Xeon).", "optB88-vdW single point on a slab in our DFT code, with a search for lower electronic states, 2 runs (94 to 98 atoms): 26 to 39 s each on 16 vCPUs (AMD EPYC).", "RPBE single point on a slab in our DFT code, with a search for lower electronic states, 2 runs (94 to 98 atoms): 25 to 34 s each on 16 vCPUs (AMD EPYC).", "rev-vdW-DF2 force constants of an adsorbate by finite differences in our DFT code (98 atoms): 588 s on 16 vCPUs (Intel Xeon)."]}